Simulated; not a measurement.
{"formula": "LiBiCuO3", "space_group": "P-1", "property": "refractive index and optical absorption", "method": {"name": "r²SCAN by independent particles, moved to HSE06's gap, without excitons, local fields, phonons or spin–orbit coupling", "program": "dft", "known_error": "We have no test on magnets, and in our tests on 54 other crystals with direct gaps over 1.2 eV, it missed the refractive index measured below the gap by 3% on average."}, "notes": ["The onsets share the error of HSE06's gap. In our tests on nine magnetic oxides of copper, HSE06's gap was always wider than the measured one, by 1.4 eV on average.", "The remaining notes are on the crystal's structure and ground state.", "r²SCAN binds monovalent Cu in oxides too weakly against divalent Cu and the metal, by about 0.1 eV for each Cu atom in our test against measurement. So it makes Cu₂O unstable against CuO and Cu, though the real one is stable.", "r²SCAN can choose the wrong magnetic order, or give one to a crystal that really has none."], "caution": "Some of these results are doubtful; see the notes after them.", "values": {"refractive_index_at_long_wavelengths": 2.2, "electronic_permittivity": 4.84, "refractive_index_at_589_nm": 2.32, "refractive_index_at_589_nm_by_polarisation": {"at 47° from b": 2.02, "at 32° from c": 2.23, "along a": 2.65}, "birefringence_at_long_wavelengths": 0.476, "birefringence_at_589_nm": 0.637, "abbe_number": 12, "onset_of_direct_absorption_at_1_per_μm_eV": 3.47, "onset_above_band_gap_eV": 0.59, "onset_of_direct_absorption_at_10_per_μm_eV": 3.53, "direct_absorption_at_589_nm_per_μm": 0, "efficiency_of_an_ideal_solar_cell_0.5_μm_thick_by_direct_absorption_percent": 1.1}, "structure": {"cell": {"a": 3.841, "b": 6.387, "c": 6.802, "alpha": 104.62, "beta": 90.47, "gamma": 97.6}, "sites": [["Li", "2i", 0.1907, 0.3553, 0.1217], ["Bi", "2i", 0.3753, 0.919, 0.2141], ["Cu", "2i", 0.2377, 0.4299, 0.6149], ["O", "2i", 0.2131, 0.281, 0.8282], ["O", "2i", 0.2606, 0.5604, 0.387], ["O", "2i", 0.2894, 0.8142, 0.8962]], "relaxed_in": "r²SCAN", "starting_structure": "a calculated one from the Alexandria database"}, "ground_state": {"method": "r²SCAN", "program": "dft", "energy_above_hull_meV_per_atom": 54, "magnetic_order": "antiferromagnetic"}, "notes_on_the_results": {"notes": ["Every transition is moved up by 2.06 eV, which makes the least direct gap 3.46 eV, as in HSE06. The band gap in HSE06 is 2.88 eV, and without phonons nothing is absorbed between the two.", "The transition across r²SCAN's least direct gap is forbidden or nearly so: its Kane energy 2|p|²/m is under 0.01 eV. The first transition at that point whose mean Kane energy is 1 eV or more lies 0.09 eV higher. But absorption is strong just above that gap, so the transition across the least direct gap doesn't describe the edge.", "Some polarisation reaches 1 per μm at 3.46 eV, and at 4.31 eV all of them do, a spread of 0.85 eV. The first polarisation lies nearly perpendicular to the bc plane and the last at 34° from c, 87° apart.", "Up to 10 eV, the mean ε₂, smoothed by 0.1 eV, has peaks of 7.1 at 3.7 eV and 5.7 at 6.7 eV.", "Sunlight (AM1.5G) offers 2.5 mA/cm² above the band gap of 2.88 eV, of which a film 500 nm thick on a mirror, with no reflection at its front, absorbs 0.5 by direct transitions. With only the radiative loss of a perfect absorber with that gap, a film's efficiency would be 1.1%. With so indirect a gap a real film also absorbs with a phonon's help, as silicon does, and could be far more efficient. That is as uncertain as the absorption near the edge.", "The shift exceeds the gap that it corrects, so the strength of the absorption near the edge is uncertain. Where that absorption is strong, the index is uncertain too, even at long wavelengths. In a magnet one shift for all transitions is crude, and those within an ion's own shell, which colour many such crystals, are missing. If p, d or f levels of Bi form a band edge, spin–orbit coupling mixes them, which can brighten a weak or forbidden transition, though not one that parity forbids, and can shrink the spread between polarisations.", "The remaining notes are on the crystal's structure and ground state.", "The crystal's relaxation began in space group P2_1/m with 12 atoms in the primitive cell, and didn't keep that symmetry.", "Without a U, the gap in r²SCAN of a compound with moments on an open d shell can be several times too narrow."]}, "run_times": {"this_property": ["HSE06 single point with band energies (24 atoms, 24 k-points, bands at 9 k-points, spin-polarised): 92 s on 16 vCPUs (Intel Xeon).", "r²SCAN single point with independent-particle optics (24 atoms, 140 k-points, 70-point k-mesh for the optics, 180 bands, k·p interpolation between the k-points, spin-polarised): 5.0 min on 16 vCPUs (Intel Xeon).", "r²SCAN single point with independent-particle optics (24 atoms, 140 k-points, 1 k-point for the optics, 31 empty bands, spin-polarised): 27 s on 16 vCPUs (AMD EPYC).", "Together these used 1.9 vCPU-hours."]}}